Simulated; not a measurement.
{"material": "amorphous Zr₅₀Bi₂₅W₂₅ oxide", "nominal_atomic_percent": {"Bi": 8.0, "O": 68.0, "W": 8.0, "Zr": 16.0}, "how_its_cells_were_made": "The learned potential PET-MAD-S 1.6 cooled 6 melts of about 100 atoms (starting temperature 4100 to 4500 K) at 91 to 99 K/ps, with its pressure corrected to DFT's, to 45% of their starting temperature, and then to 300 K in a few ps. VASP, in r²SCAN+rVV10 without spin, then relaxed each glass's atoms and volume at 0 K. Springs kept the hot anions from pairing. So fast a quench leaves more disorder than a real glass has, and the composition may really crystallise or unmix.", "cell": "Number 2 of 6. One cell's values scatter about the glass's.", "atoms_in_the_cell": {"Bi": 8, "O": 68, "W": 8, "Zr": 16}, "structure": {"method": "A learned potential's quench, last relaxed in r²SCAN+rVV10 by our DFT code.", "cubic_cell_side_angstrom": 11.197, "positions_angstrom": {"Bi": [[0.28, 0.87, 8.08], [8.47, 10.99, 1.98], [2.57, 4.01, 5.71], [7.89, 0.12, 5.46], [5.03, 7.17, 6.69], [6.08, 2.96, 7.14], [3.18, 2.85, 9.88], [6.4, 5.27, 9.79]], "O": [[7.9, 4.09, 5.9], [0.25, 1.06, 10.37], [0.72, 7.39, 3.47], [7.54, 8.83, 1.25], [1.65, 4.85, 3.98], [0.67, 3.85, 10.33], [1.15, 1.04, 4.29], [9.77, 3.93, 0.6], [4.58, 8.17, 4.66], [10.76, 7.62, 7.59], [3.44, 4.68, 0.05], [11.04, 2.88, 2.81], [2.3, 10.7, 0.31], [3.16, 6.14, 6.17], [9.21, 6.99, 10.65], [6.82, 1.33, 2.24], [5.07, 10.67, 1.42], [5.11, 8.26, 2.21], [7.07, 6.43, 3.02], [10.66, 9.85, 4.21], [6.85, 3.68, 3.43], [6.82, 0.17, 8.63], [1.93, 5.41, 8.7], [7.11, 11.01, 11.14], [6.33, 7.06, 11.03], [4.76, 3.49, 5.6], [0.5, 5.08, 6.83], [9.39, 0.33, 8.59], [7.51, 6.25, 8.13], [6.88, 10.22, 3.96], [2.6, 7.92, 8.55], [9.33, 6.07, 4.7], [5.35, 9.89, 6.86], [3.22, 6.47, 2.33], [2.3, 9.84, 3.23], [8.17, 9.01, 9.02], [1.95, 2.51, 1.31], [1.16, 6.82, 10.83], [4.64, 3.77, 8.74], [3.11, 10.83, 8.38], [0.34, 0.47, 1.7], [3.37, 8.03, 0.06], [4.8, 6.44, 8.94], [4.43, 2.15, 1.58], [10.24, 5.35, 9.07], [0.37, 9.01, 1.24], [9.04, 1.19, 3.9], [9.62, 10.38, 11.0], [4.59, 4.56, 3.09], [4.71, 1.34, 7.43], [7.41, 4.96, 0.78], [0.74, 9.76, 9.71], [6.68, 2.54, 11.18], [1.52, 8.67, 5.87], [1.72, 2.79, 8.06], [0.94, 5.31, 1.64], [4.2, 0.51, 3.72], [9.02, 4.27, 3.16], [10.38, 2.77, 8.15], [6.13, 5.95, 5.21], [9.18, 1.6, 1.04], [6.46, 1.58, 5.33], [9.95, 6.4, 1.83], [4.72, 0.97, 10.23], [10.43, 1.01, 6.07], [4.95, 9.62, 9.7], [10.77, 3.51, 5.17], [3.04, 2.72, 3.67]], "W": [[0.33, 4.12, 8.43], [5.62, 1.2, 0.61], [7.8, 5.09, 4.47], [4.98, 10.94, 8.21], [8.3, 10.65, 9.67], [10.72, 1.9, 4.47], [0.98, 9.03, 4.2], [0.44, 10.51, 0.2]], "Zr": [[2.79, 4.3, 2.2], [3.15, 6.28, 10.01], [7.98, 3.24, 1.61], [4.98, 9.85, 3.51], [2.79, 9.48, 9.82], [10.7, 5.61, 11.19], [9.15, 7.13, 8.65], [2.41, 1.02, 2.7], [11.12, 2.41, 0.72], [5.2, 2.5, 3.8], [1.4, 6.98, 7.23], [10.85, 5.14, 3.4], [5.71, 8.89, 0.37], [5.04, 6.56, 3.38], [1.7, 7.37, 1.47], [8.03, 6.87, 1.25]]}}, "density": {"method": "The volume that VASP's r²SCAN+rVV10 gave after the learned potential's quench.", "known_error": "It was 4% from the measured density (root mean square) in 45 oxide glasses and dense films.", "g_per_cm3": 6.73}, "thermal_conductivity": {"method": "Calculated by the harmonic theory of Allen and Feldman, in r²SCAN+rVV10 without spin, by our plane-wave PAW DFT code. That relaxed the cell's atoms again at its volume, to 0.003 eV/Å, and found its force constants by perturbation theory, at 500 eV and Γ. They were interpolated to 4×4×4 wavevectors, with the long-ranged forces of the Born charges. A mode's diffusivity sums its couplings to the others by the heat flux, and we gave that sum's delta function a Gaussian's standard deviation of 1 meV, which is four spacings of the lower half of the modes. The modes have Bose–Einstein statistics, and the structure is frozen at every temperature. Anharmonicity, the long free paths of sound waves, any electrons' heat and a film's interfaces are left out.", "known_error": "It usually reads low, and it failed its check on films. For about 55 bulk oxide glasses at room temperature, it gave a median 0.8 of the measured value, and 0.65 to 1.1 for eight in ten. About a quarter of those were measured as diffusivities, which we multiplied by our own heat capacities. For 19 oxide and nitride films the median was 0.8 too, but that range was 0.5 to 1.6, and it predicted the changes between one laboratory's films no better than assuming none. In–Zn and In–Ga–Zn oxides read 0.45 to 0.75, and no oxide of Hf or Zr could be checked. Other temperatures are nearly unchecked, and the cold values can be much lower still, as Si₃N₄'s was at 100 K.", "at_300_k_w_per_m_k": 0.669, "along_x_y_and_z_at_300_k_w_per_m_k": [0.71, 0.729, 0.568], "by_temperature_w_per_m_k": {"100 K": 0.325, "150 K": 0.451, "200 K": 0.547, "250 K": 0.617, "300 K": 0.669, "400 K": 0.734, "500 K": 0.771, "600 K": 0.794}}, "dielectric_response": {"method": "Perturbation theory in r²SCAN+rVV10 by our DFT code, on a shifted 2×2×2 mesh, with the ions' part from the harmonic modes at Γ. One soft mode can dominate that part in a cell.", "known_error": "These weren't themselves checked against measurements. In 356 oxide cells both constants were a median 2% above those of a method in VASP, whose static constant erred by about 25% against measured oxides. That one was 1.6 to 1.8 times too high for five of nine films with much La or Zr, and only 0.4 to 0.6 of the four highest measured constants, those of Nb₂O₅, SrTa₂O₆, LaLuO₃ and a bismuth borate.", "electronic_dielectric_constant": 4.72, "static_dielectric_constant": 24.9, "mean_born_charges_e": {"Bi": 4.34, "O": -2.47, "W": 6.2, "Zr": 5.22}}, "run_times": ["r²SCAN+rVV10 relaxation, perturbation theory with a field and Allen–Feldman sums in our DFT code (100 atoms): 667 s on 16 vCPUs (AMD EPYC)."]}